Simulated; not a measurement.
{"formula": "Ge3SbTe6", "space_group": "P2_1/m", "property": "relaxed structure and formation energy", "method": {"name": "r²SCAN+rVV10", "program": "dft", "known_error": "On layered crystals in our tests, it missed measured formation enthalpies by 0.08 eV per atom and volumes by 1.9% on average. Its competing phases and elements may have used any of our builds. Put on one zero, their energies agreed within 0.13 meV per atom in nine of ten, but about one magnetic run in fifty ended in another state."}, "notes": ["The values with spin–orbit coupling rest on a further run, with no atom moved. All the others leave it out.", "The hull is built from a list of measured and predicted phases of these elements, in the same method. Most of those were relaxed by a learned potential and then loosely by DFT, which in a few left the potential's cell as it was.", "The states at the Fermi level are averaged over about 0.1 eV.", "A label such as Ge1 counts that element's sites, in the structure's order.", "The formation energy is relative to diamond Ge, rhombohedral Sb and trigonal Te.", "Our list of phases has no other structure of this formula, so none was compared."], "caution": "Some of these results are doubtful; see the notes after them.", "structure": {"cell": {"a": 13.236, "b": 4.148, "c": 12.847, "beta": 122.54}, "sites": [["Ge", "2e", -0.0117, 0.25, 0.1563], ["Ge", "2e", 0.356, 0.25, 0.9213], ["Ge", "2e", 0.7966, 0.25, 0.5316], ["Sb", "2e", 0.3715, 0.25, 0.3204], ["Te", "2e", 0.1648, 0.25, 0.9607], ["Te", "2e", 0.3862, 0.25, 0.55], ["Te", "2e", 0.5542, 0.25, 0.8988], ["Te", "2e", 0.7492, 0.25, 0.2796], ["Te", "2e", 0.8102, 0.25, 0.776], ["Te", "2e", 1.0013, 0.25, 0.3717]], "relaxed_in": "r²SCAN+rVV10", "before_relaxation": {"source": "a calculated one from the Alexandria database", "space_group": "P2_1/m", "cell": {"a": 12.456, "b": 4.233, "c": 12.98, "beta": 116.8}, "sites": [["Ge", "2e", 0.0101, 0.25, 0.1329], ["Ge", "2e", 0.353, 0.25, 0.9282], ["Ge", "2e", 0.8209, 0.25, 0.5511], ["Sb", "2e", 0.4058, 0.25, 0.3343], ["Te", "2e", 0.1442, 0.25, 0.9754], ["Te", "2e", 0.3761, 0.25, 0.5431], ["Te", "2e", 0.5582, 0.25, 0.8941], ["Te", "2e", 0.7282, 0.25, 0.2502], ["Te", "2e", 0.7853, 0.25, 0.7508], ["Te", "2e", 0.9871, 0.25, 0.339]]}}, "values": {"formation_energy_eV_per_atom": 0.016, "energy_above_hull_meV_per_atom": 97, "cohesive_energy_eV_per_atom": 2.98, "band_gap_eV": 0.0, "states_at_fermi_level_per_eV_per_atom": 0.24, "unenhanced_sommerfeld_coefficient_mJ_per_K2_per_mol_of_atoms": 0.56, "density_g_per_cm3": 6.17, "volume_Å3_per_atom": 29.73, "magnetic_order": "none", "formation_energy_with_spin_orbit_eV_per_atom": 0.017, "band_gap_with_spin_orbit_eV": 0.0, "states_at_fermi_level_with_spin_orbit_per_eV_per_atom": 0.26, "dimensions_of_bonding": 2, "is_polar": false, "nearest_neighbours_Å": {"Ge–Te": 2.68, "Sb–Te": 2.85, "Te–Te": 2.88}, "neighbours": {"Ge1": "5 Te (1 at 2.68, 2 at 2.72 and 2 at 3.11 Å)", "Ge2": "6 Te at 2.79 to 3.01 Å [GeTe₆ octahedron, angles 83 to 96°]", "Ge3": "6 Te at 2.92 to 3.07 Å [GeTe₆ octahedron, angles 85 to 94°]", "Sb": "5 Te (1 at 2.85, 2 at 2.90 and 2 at 3.41 Å) [1 more Te at 3.90 Å]", "Te1": "3 Ge (2 at 2.72 and 1 at 2.83 Å)", "Te2": "3 Sb (1 at 2.85 and 2 at 3.41 Å) and 2 Ge at 2.92 Å", "Te3": "3 Ge (1 at 2.79 and 2 at 2.85 Å)", "Te4": "1 Te at 2.88 Å and 3 Ge (1 at 2.95 and 2 at 3.01 Å)", "Te5": "2 Sb at 2.90 Å and 3 Ge (1 at 3.05 and 2 at 3.11 Å)", "Te6": "3 Ge (1 at 2.68 and 2 at 3.07 Å) and 1 Te at 2.88 Å"}, "shortest_distances_of_other_pairs_Å": {"Ge–Ge": 3.83}, "lowest_mixture_of_other_formulas": [{"formula": "GeSbTe3", "space_group": "R-3", "share_of_atoms": 0.5, "formation_energy_eV_per_atom": -0.108, "structure_is_by_analogy": true}, {"formula": "GeTe", "space_group": "R-3m", "share_of_atoms": 0.4, "formation_energy_eV_per_atom": -0.069, "structure_is_from": "Alexandria"}, {"formula": "Te", "share_of_atoms": 0.1}], "energy_above_that_mixture_meV_per_atom": 97}, "notes_on_the_results": {"notes": ["DFT reaches this structure both by itself and after a learned potential has taken the relaxation's first steps. No distortion of lower symmetry was looked for, except any that an order of spins or orbitals brings, so the crystal may be unstable against one.", "The crystal's relaxation moved far from the starting structure.", "Through its 5 Te, Ge1 shares edges with 4 Ge and 1 Sb, and corners with 2 Ge (Ge–Te–Ge 112°) and 2 Sb. Through its 6 Te, Ge2 shares edges with 4 Ge, and corners with 4 Ge (Ge–Te–Ge 112 to 132°). Through its 6 Te, Ge3 shares edges with 4 Ge and 3 Sb, and corners with 2 Ge (Ge–Te–Ge 132°) and 2 Sb. Through its 5 Te, Sb shares edges with 4 Ge and 4 Sb, and corners with 4 Ge.", "The strongest bonds, judged by their lengths, form layers, and the shortest contact between those is Sb–Te at 3.41 Å.", "No moments survive from a start with parallel spins.", "Its electrons could fill whole bands, but these overlap the next by at least 0.86 eV."]}, "run_times": {"relaxation_and_ground_state": ["The learned potential PET-MAD, first guess at the structure, which DFT may not use (20 atoms): 12 s on 4 vCPUs (AMD EPYC).", "r²SCAN+rVV10 single point, 4 runs (20 atoms): from 17 s (18 k-points, spin-polarised) to 2.3 min (70 k-points, spin-polarised, light settings) on 4 vCPUs, summing to 3.3 min.", "r²SCAN+rVV10 relaxation, 2 runs (20 atoms): 2.3 min (32 k-points, 12 steps) and 11 min (70 k-points, 20 steps) on 4 vCPUs (Intel Xeon).", "r²SCAN+rVV10 relaxation (20 atoms, 81 k-points, 9 steps): 6 s on one H100 GPU.", "r²SCAN+rVV10 relaxation, 2 runs (20 atoms, 8 steps): 47 s (32 k-points) and 66 s (168 k-points) on 16 vCPUs.", "r²SCAN+rVV10 single point with band energies (20 atoms, 84 k-points, bands at 132 k-points): 4 s on one H100 GPU.", "r²SCAN+rVV10 single point with density of states (20 atoms, 48 k-points, 384-point k-mesh for the density of states): 3 s on one H100 GPU.", "r²SCAN+rVV10+SOC single point with density of states (20 atoms, 48 k-points, 384-point k-mesh for the density of states): 6 s on one H100 GPU.", "Together these used 98 vCPU-minutes and 19 s of an H100."]}}